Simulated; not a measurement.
{"step": "CH2C(O)CHC(CH2)O* → CH2C(O)CHC(CH)O* + H*", "face": "Mo(111)", "about": "Part of a network of reactions for the thermal atomic layer deposition of Mo on itself. The slab was cut from the crystal at rev-vdW-DF2's lattice (a = 3.149 Å), and is 9.7 Å thick, with its lowest 50% of atoms held. In rev-vdW-DF2 its surface energy is 8% above that of the lowest face that was tried, (110). In rev-vdW-DF2's tests of this slab with Cl, CO and an adatom, a finer k-mesh than the energies' moved an energy of adsorption by up to 0.03 eV (1.5%), a wider cell (where the site was the same) by 0.010 eV (0.6%), and more held layers by 0.06 eV (3.7%), where the percentages are of those energies' mean size.", "method": "Plane-wave PAW DFT in our DFT code. rev-vdW-DF2 made the structures and vibrations, from starts that learned potentials proposed, and r²SCAN+rVV10, optB88-vdW and RPBE are single points on those structures. optB88-vdW is close kin to rev-vdW-DF2, so their agreement shows little, and RPBE has no dispersion, so it binds large fragments too weakly. A star marks what is adsorbed. Each fragment is alone in its cell on a clean face, where a film that grows is crowded and rough. Energies are electronic, with no zero-point energy unless they say so. The slab is Mo84, with its lowest 42 atoms held, in a cell of 1.20 nm² by 25 Å, with a dipole correction. Its k-mesh is 2×2 shifted for structures and 3×3 shifted for energies, which are extrapolated from a Gaussian smearing of 0.2 eV. Each energy had a search for lower electronic states. rev-vdW-DF2's also tested for a magnet, and the other methods have spin only where it found one. Wavenumbers are with the slab held still, so by the reduced mass the stretch of a bond to one of its atoms is too low, by up to about half where that atom is much the lighter. Reactants and products are each at their lowest found, and apart, from runs that aren't among those timed here. Atoms count as bonded within 1.22 times the sum of their covalent radii plus 0.1 Å, and hollows of different stacking aren't told apart.", "search": "The learned potential PET-MAD began 18 scans and 40 guesses with the bonds half made, and refined the lowest, which it also tried at 24 other places. Another learned potential climbed from 32 copies of the lowest tops. DFT tried 4 of the lowest paths, and a lower one may exist. Moves between sites and conformers are taken to be faster than the step. One calculator jumped between all these structures, which is the likely cause of any warning on its trajectory's energy.", "known_errors": ["Against 15 barriers of small molecules on Ru, Rh, Ir and NiAl, derived from measurements (three are those of functionals that match molecular beams, one of them RPBE), the mean absolute error was 0.41 eV (46% of the mean size) in rev-vdW-DF2, 0.50 (55%) in r²SCAN+rVV10, 0.35 (39%) in optB88-vdW and 0.16 (18%) in RPBE. On average rev-vdW-DF2 put the 7 from the gas 0.56 eV (77%) too low, the 5 splittings on the surface 0.29 eV (31%) too low and the 3 recombinations 0.28 eV (22%) too high. In rev-vdW-DF2, 29 differences between them of over 0.2 eV (0.87 on average) were 58% off, and 86% had the right sign. So rev-vdW-DF2 missed our pass mark (0.2 eV and 25%, with differences under 50% off and 85% right in sign). RPBE met it. Trends between faces are barely tested. No measured case had a halogen, a precursor or a large ligand, or was on Mo or a silicide.", "A random 162 steps were searched again on PET-MAD alone, about three times as hard and from another seed. In rev-vdW-DF2 its top was over 0.1 eV lower (about 14% of a typical barrier) in 24, and that much higher in 11. Only 10 of the lower ones were converged saddles that lead to the products, and those were at most 0.5 eV lower.", "As a test of the program alone, VASP made r²SCAN+rVV10 single points on the same structures for 1099 steps of smaller fragments without spin. Its barriers differed from our DFT code's by a mean 0.004 eV (0.6% of their mean size), and by at most 0.03."], "outcome": "The top is a saddle that was converged on DFT's forces, with a negative curvature along its mode. DFT relaxations from its two sides gave the structures before and after it. Those could stop at 0.05 eV/Å, so either may be a shelf and no true minimum.", "top_above_the_reactants_eV": {"rev-vdW-DF2": 0.93, "r²SCAN+rVV10": 1.04, "optB88-vdW": 1.01, "RPBE": 0.99, "range": "0.11 eV, 11% of their mean size (0.11 eV without RPBE)"}, "reaction_energy_eV": {"rev-vdW-DF2": 0.02, "r²SCAN+rVV10": 0.0, "optB88-vdW": 0.04, "RPBE": 0.04, "range": "0.04 eV, of values near zero (0.04 eV without RPBE)", "signs": "too near zero to tell"}, "rates": {"about": "By transition-state theory, at kT/h over the highest in free energy of the top and the two sides, with no tunnelling, diffusion or count of equivalent paths. Where two fragments meet, a constant is per site, and is to be multiplied by both coverages. The adsorbate's atoms vibrate harmonically on a rigid slab, with imaginary modes and those under 50 cm⁻¹ raised to that, which understates the entropy of what is loosely bound.", "°C": [200, 300, 400], "forward": {"rev-vdW-DF2_zero_point_change_to_the_top_eV": -0.17, "rev-vdW-DF2_prefactor_over_the_top_at_300_°C_per_s": "6.3e+12", "log10_rate_constant_per_s": {"rev-vdW-DF2": [4.6, 6.1, 7.1], "r²SCAN+rVV10": [3.5, 5.1, 6.3], "optB88-vdW": [3.8, 5.4, 6.5], "RPBE": [3.9, 5.5, 6.7], "range": [1.1, 1.0, 0.8], "range_without_RPBE": [1.1, 1.0, 0.8]}}, "backward": {"rev-vdW-DF2_zero_point_change_to_the_top_eV": -0.02, "rev-vdW-DF2_prefactor_over_the_top_at_300_°C_per_s": "7.5e+12", "log10_rate_constant_per_s": {"rev-vdW-DF2": [3.4, 5.1, 6.3], "r²SCAN+rVV10": [2.1, 4.0, 5.3], "optB88-vdW": [2.7, 4.5, 5.8], "RPBE": [3.0, 4.7, 6.0], "range": [1.3, 1.1, 1.0], "range_without_RPBE": [1.3, 1.1, 1.0]}}}, "in_rev-vdW-DF2": {"apart": {"CH2C(O)CHC(CH2)O*": "C to 2 Mo (×3); C to 1 Mo (×2); O to 1 Mo (×2)", "CH2C(O)CHC(CH)O*": "C to 3 Mo; C to 1 Mo (×3); O to 1 Mo (×2); C to 2 Mo", "H*": "H to 2 Mo"}, "along_the_path": {"before": {"eV_against_the_top_on_the_structures_mesh": -0.91, "parting_C1–H2_Å": 1.1, "bonded": "C to 2 Mo (×3); C to 1 Mo (×2); O to 1 Mo (×2)"}, "top": {"eV_against_the_top_on_the_structures_mesh": 0.0, "parting_C1–H2_Å": 1.63, "bonded": "C to 2 Mo (×3); H to 1 Mo; C to 1 Mo (×2); O to 1 Mo (×2)"}, "after": {"eV_against_the_top_on_the_structures_mesh": -0.99, "parting_C1–H2_Å": 3.66, "bonded": "C to 3 Mo; H to 2 Mo; C to 1 Mo (×3); O to 1 Mo (×2); C to 2 Mo"}}, "at_the_top": {"bonds_to_the_slab_Å": {"C1–Mo(s)": [2.24, 2.25], "H2–Mo(s)": [1.8], "C4–Mo(s)": [2.47], "O5–Mo(s)": [2.03], "C6–Mo(s)": [2.27], "C8–Mo(s)": [2.57, 2.67], "C9–Mo(s)": [2.38, 2.46], "O12–Mo(s)": [1.99]}, "own_bonds_Å": {"C1–C4": 1.49, "C4–O5": 1.33, "C4–C6": 1.44, "C6–C8": 1.46, "C8–C9": 1.47, "C8–O12": 1.33}, "bader_charge_e": -2.1, "bader_charges_e": {"C1": -0.51, "C4": 0.62, "O5": -1.12, "C6": -0.19, "C8": 0.57, "C9": -0.35, "O12": -1.09}, "work_function_eV": {"clean": 4.27, "with_it": 4.3}, "d_band_centre_of_the_bonded_atoms_when_clean_eV": -0.13, "largest_move_of_a_slab_atom_Å": 0.19, "wavenumbers_cm-1": "1079i 97 148 176 199 267 309 341 394 415 433 466 480 537 566 593 641 658 685 764 837 883 901 974 1009 1089 1162 1240 1287 1360 1376 1625 2898 2932 2941 2983", "structure_Å": "C1 0.00 0.00 1.34; H2 -1.43 -0.71 0.99; H3 0.11 -0.81 2.08; C4 0.02 1.42 1.78; O5 1.16 2.11 1.76; C6 -1.28 2.01 1.97; H7 -2.02 1.32 2.41; C8 -1.78 3.38 1.81; C9 -3.22 3.57 1.66; H10 -3.54 4.55 2.05; H11 -3.82 2.72 2.06; O12 -1.01 4.45 1.96; Mo(s) 0.81 0.36 -0.71; Mo(s) -1.66 0.82 0.07; Mo(s) 2.35 2.35 0.13; Mo(s) -2.61 3.35 -0.62; Mo(s) -0.81 5.22 0.13; Mo(s) -5.10 3.80 0.08"}}, "run_times": ["a search for a fragment's poses with the learned potential PET-MAD (96 atoms): 568 s on 16 vCPUs (AMD EPYC).", "a search for a step's saddles with the learned potential PET-MAD (96 atoms): 1,367 s on 16 vCPUs (AMD EPYC).", "rev-vdW-DF2 search for a saddle and its ends in our DFT code, with the learned potential PET-MAD choosing the steps, 2 runs (96 atoms): 1,578 to 3,585 s each on 16 vCPUs (AMD EPYC, Intel Xeon).", "rev-vdW-DF2 relaxation of a slab in our DFT code (84 atoms): 71 s on 16 vCPUs (Intel Xeon).", "rev-vdW-DF2 single point on a slab in our DFT code, with a search for lower electronic states, 3 runs (84 to 96 atoms): 55 to 1,377 s each on 16 vCPUs (AMD EPYC, Intel Xeon).", "r²SCAN+rVV10 single point on a slab in our DFT code, with a search for lower electronic states, 2 runs (84 to 96 atoms): 183 to 441 s each on 16 vCPUs (AMD EPYC, Intel Xeon).", "optB88-vdW single point on a slab in our DFT code, with a search for lower electronic states, 2 runs (84 to 96 atoms): 81 to 89 s each on 16 vCPUs (AMD EPYC, Intel Xeon).", "RPBE single point on a slab in our DFT code, with a search for lower electronic states, 2 runs (84 to 96 atoms): 62 to 168 s each on 16 vCPUs (AMD EPYC, Intel Xeon).", "searches for saddles and their ends with a learned potential, and not DFT (96 atoms): 23 s on one shared H100.", "rev-vdW-DF2 force constants of an adsorbate by finite differences in our DFT code, 2 runs (96 atoms): 2,356 to 2,708 s each on 16 vCPUs (Intel Xeon)."]}